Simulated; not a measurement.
{"formula": "LiMnGaF6", "space_group": "P-31c", "property": "altermagnetism and spin splitting", "method": {"name": "r²SCAN+U (U = 1.7 eV on Mn)", "program": "dft", "known_error": "Its classing of a given order agreed with a second analysis for all 137 antiferromagnets in our tests, and r²SCAN overstated the largest splitting by 40% in the one metal that we set against photoemission (Yang et al., arXiv:2405.12575)."}, "notes": ["These values belong to the calculated collinear order, which may well not be the real one, and another order would have others.", "In the calculated order, spins are opposed in all of the Mn–Mn pairs at 4.60 Å and in none at 5.00 Å. The real crystal's pattern can be another.", "The remaining notes are on the crystal's structure and ground state.", "In our tests on five chlorides and bromides, the gap in r²SCAN with a U was up to 1.5 eV too narrow. We have tested no fluoride, whose gap may be several eV too narrow.", "r²SCAN+U can choose the wrong magnetic order, or give one to a crystal that really has none."], "caution": "Some of these results are doubtful; see the notes after them.", "values": {"is_altermagnet": true, "largest_spin_moment_within_a_sphere_μB": 4.31, "wave_type": "g", "mean_splitting_in_the_top_1_eV_of_filled_states_eV": 0.004, "mean_splitting_in_the_bottom_1_eV_of_empty_states_eV": 0.006, "largest_splitting_in_those_filled_states_eV": 0.016, "is_clearly_below_other_sorts_of_order": false, "best_other_order_less_best_altermagnet_meV_per_magnetic_atom": 0.3}, "structure": {"cell": {"a": 5.002, "c": 9.203}, "sites": [["Li", "2c", "1/3", "2/3", 0.25], ["Mn", "2b", 0, 0, 0], ["Ga", "2d", "2/3", "1/3", 0.25], ["F", "12i", 0.0158, 0.3561, 0.6352]], "relaxed_in": "r²SCAN+U (U = 1.7 eV on Mn)", "starting_structure": "a calculated one from the Alexandria database"}, "ground_state": {"method": "r²SCAN+U", "program": "dft", "energy_above_hull_meV_per_atom": 0, "magnetic_order": "antiferromagnetic"}, "notes_on_the_results": {"notes": ["It is an altermagnet, of g-wave type. No translation or inversion takes one spin's atoms to the other's, but a twofold rotation does. So the two spins' bands are split, with a sign that changes across four surfaces through Γ. Of the orders that were searched, the best that isn't an altermagnet lies within 0.5 meV per Mn of it, which is too close to rank. That compares the best order of each sort on the structure and k-points of the search's rougher runs, and so leaves out what each gains by relaxing. An order that alternates from cell to cell is no altermagnet. For each of the 3 distinct ways to double the cell, the one that is most like this order was also run, with no atom moved from this order's own relaxed structure. The lowest of those, which alternates across the (101) planes, lies within 0.5 meV per Mn of it, which is too close to rank. The energy that is given for the best other order counts the lowest of the doubled cells too.", "The splittings leave out spin–orbit coupling, and are between each band and the same band of the other spin at its k-point. A mean splitting is over a mesh of 1,009 k-points that is skewed to keep off the planes where symmetry allows no splitting. The largest splitting found in the top 1 eV of the filled states is 0.016 eV, between −0.03 and −0.02 eV from the valence top, at a point near k = (0.45, −0.11, 0.13). Bands are paired in order of energy, which understates a splitting where they cross. Here k is in the reciprocal axes of the conventional cell."]}, "run_times": {"this_property": ["r²SCAN+U single point with band energies, 2 runs (18 atoms, 256 k-points, bands at 252 k-points, spin-polarised): 26 to 35 s each on 16 vCPUs (Intel Xeon).", "r²SCAN+U single point, 4 runs (spin-polarised): from 12 s (18 atoms, 144 k-points) to 44 s (36 atoms, 72 k-points) on 16 vCPUs (Intel Xeon), summing to 98 s.", "Together these used 42 vCPU-minutes."]}}